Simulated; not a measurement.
{"formula": "Sc3Ru2PdIn3", "space_group": "P-62m", "property": "relaxed structure and formation energy", "method": {"name": "r²SCAN", "program": "dft", "known_error": "On alloys and other crystals with few anions or none in our tests, it missed measured formation enthalpies by 0.05 eV per atom and volumes by 1.5% on average. Its competing phases and elements may have used any of our builds. Put on one zero, their energies agreed within 0.13 meV per atom in nine of ten, but about one magnetic run in fifty ended in another state."}, "notes": ["A learned potential took the relaxation's first steps, and DFT finished it. No distortion of lower symmetry was looked for, except any that an order of spins or orbitals brings, so the crystal may be unstable against one.", "The hull is built from a list of measured and predicted phases of these elements, in the same method. Most of those were relaxed by a learned potential and then loosely by DFT, which in a few left the potential's cell as it was.", "In our tests the cohesive energies of 22 transition metals missed by 0.4 eV per atom on average, and a compound carries its elements' errors in proportion.", "The states at the Fermi level are averaged over about 0.1 eV.", "Our list of phases has no other structure of this formula, so none was compared."], "values": {"formation_energy_eV_per_atom": -0.538, "energy_above_hull_meV_per_atom": 72, "cohesive_energy_eV_per_atom": 4.54, "band_gap_eV": 0.0, "states_at_fermi_level_per_eV_per_atom": 0.84, "unenhanced_sommerfeld_coefficient_mJ_per_K2_per_mol_of_atoms": 1.97, "density_g_per_cm3": 7.69, "volume_Å3_per_atom": 18.91, "magnetic_order": "none", "dimensions_of_bonding": 3, "is_polar": false, "nearest_neighbours_Å": {"Pd–In": 2.71, "Ru–In": 2.77, "Sc–Ru": 2.88}, "neighbours": {"Sc": "4 Ru at 2.88 Å, 6 In (2 at 2.99 and 4 at 3.19 Å), 1 Pd at 3.04 Å and 2 Sc at 3.40 Å", "Ru": "3 In at 2.77 Å, 6 Sc at 2.88 Å and 2 Ru at 3.40 Å", "Pd": "6 In at 2.71 Å and 3 Sc at 3.04 Å", "In": "2 Pd at 2.71 Å, 2 Ru at 2.77 Å, 6 Sc (2 at 2.99 and 4 at 3.19 Å) and 2 In at 3.40 Å"}, "shortest_distances_of_other_pairs_Å": {"Pd–Pd": 3.4}, "lowest_mixture_of_other_formulas": [{"formula": "Sc3Ru2In", "space_group": "P4/mmm", "share_of_atoms": 0.333, "formation_energy_eV_per_atom": -0.643, "structure_is_from": "OQMD"}, {"formula": "RuIn3", "space_group": "P4_2/mnm", "share_of_atoms": 0.222, "formation_energy_eV_per_atom": -0.243, "structure_is_from": "the Materials Project"}, {"formula": "ScPd2In", "space_group": "Fm-3m", "share_of_atoms": 0.222, "formation_energy_eV_per_atom": -0.882, "structure_is_from": "the Materials Project"}, {"formula": "Sc2RuIn", "space_group": "P4/mmm", "share_of_atoms": 0.222, "formation_energy_eV_per_atom": -0.655}], "energy_above_that_mixture_meV_per_atom": 72}, "structure": {"cell": {"a": 7.604, "c": 3.398}, "sites": [["Sc", "3f", 0.3995, 0, 0], ["Ru", "2d", "1/3", "2/3", 0.5], ["Pd", "1a", 0, 0, 0], ["In", "3g", 0.7229, 0, 0.5]], "relaxed_in": "r²SCAN", "before_relaxation": {"source": "a calculated one from the Alexandria database", "space_group": "P-62m", "cell": {"a": 7.641, "c": 3.423}, "sites": [["Sc", "3f", 0.3996, 0, 0], ["Ru", "2d", "1/3", "2/3", 0.5], ["Pd", "1a", 0, 0, 0], ["In", "3g", 0.7225, 0, 0.5]]}}, "notes_on_the_results": {"notes": ["The formation energy is relative to hcp Sc (ferromagnetic in r²SCAN, unlike the real metal; the moments lower that metal by about 40 meV per Sc atom), hcp Ru, fcc Pd (ferromagnetic in r²SCAN, unlike the real metal; the moments lower that metal by about 10 meV per Pd atom) and tetragonal In.", "No lower state came from starting with parallel or opposed spins."]}, "run_times": {"relaxation_and_ground_state": ["The learned potential PET-MAD, first guess at the structure, which DFT may not use (9 atoms): 11 s on 4 vCPUs (Intel Xeon).", "r²SCAN single point, 9 runs (9 atoms): from 11 s (275 k-points, light settings) to 42 s (735 k-points) on 4 vCPUs (Intel Xeon), summing to 3.7 min.", "r²SCAN single point, 3 runs (18 atoms, spin-polarised, light settings): from 13 s (150 k-points) to 30 s (198 k-points) on 16 vCPUs, summing to 62 s.", "r²SCAN relaxation (9 atoms, 275 k-points, 5 steps): 33 s on 4 vCPUs (Intel Xeon).", "r²SCAN relaxation (9 atoms, 735 k-points, 5 steps): 18 s on 16 vCPUs (AMD EPYC).", "r²SCAN single point with band energies (9 atoms, 300 k-points, bands at 140 k-points): 13 s on 16 vCPUs (Intel Xeon).", "Together these used 43 vCPU-minutes."]}}